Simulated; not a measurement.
{"formula": "Tl2WCl8", "space_group": "C2/m", "property": "relaxed structure and formation energy", "method": {"name": "r²SCAN+rVV10", "program": "our DFT code", "known_error": "On crystals of molecules or chains in our tests, it missed measured formation enthalpies by 0.07 eV per atom and volumes by 3% on average. Its competing phases and elements may have used any of our builds. Put on one zero, their energies agreed within 0.13 meV per atom in nine of ten, but about one magnetic run in fifty ended in another state."}, "notes": ["A learned potential took the relaxation's first steps, and DFT finished it. No distortion of lower symmetry was looked for, except any that an order of spins or orbitals brings, so the crystal may be unstable against one.", "The values with spin–orbit coupling rest on a further run, with no atom moved. All the others leave it out. In our tests on six compounds, our DFT code and VASP differed by 0.01 eV per atom on average in the coupling's effect on the formation energy.", "The hull is built from a list of measured and predicted phases of these elements, in the same method. Most of those were relaxed by a learned potential and then loosely by DFT, which in a few left the potential's cell as it was.", "Without a U, a chloride of W may be bound much too strongly: in our one test, r²SCAN+rVV10 made the formation energy of WCl₅ 25% more negative than its measured enthalpy (NIST-JANAF tables).", "In our tests the cohesive energies of 22 transition metals missed by 0.4 eV per atom on average, and a compound carries its elements' errors in proportion.", "Without spin–orbit coupling, which lowers free atoms of Tl, Pb, Bi and Po, the cohesive energy is too high.", "A label such as Cl1 counts that element's sites, in the structure's order.", "The formation energy is relative to hcp Tl, bcc W and Cl₂ molecules.", "Our list of phases has no other structure of this formula, so none was compared.", "Its two gaps alone don't show whether spin–orbit coupling has inverted the bands."], "caution": "Some of these results are doubtful; see the notes after them.", "values": {"formation_energy_eV_per_atom": -1.065, "energy_above_hull_meV_per_atom": 93, "cohesive_energy_eV_per_atom": 3.21, "band_gap_eV": 0.09, "gap_is_direct": true, "least_direct_gap_eV": 0.09, "density_g_per_cm3": 4.32, "volume_Å3_per_atom": 30.63, "magnetic_order": "none", "formation_energy_with_spin_orbit_eV_per_atom": -1.032, "band_gap_with_spin_orbit_eV": 0.06, "least_direct_gap_with_spin_orbit_eV": 0.07, "dimensions_of_bonding": 1, "is_polar": false, "nearest_neighbours_Å": {"W–Cl": 2.29, "Tl–Cl": 2.82}, "neighbours": {"Tl": "6 Cl at 2.82 to 3.30 Å [2 more Cl at 3.61 Å]", "W": "6 Cl (2 at 2.29 and 4 at 2.31 Å) [WCl₆ octahedron]", "Cl1": "1 W at 2.29 Å and 1 Tl at 3.30 Å (W–Cl–Tl 100°)", "Cl2": "3 Tl (1 at 2.82, 1 at 3.00 and 1 at 3.03 Å)", "Cl3": "1 W at 2.31 Å and 1 Tl at 3.25 Å (W–Cl–Tl 142°)"}, "lowest_mixture_of_other_formulas": [{"formula": "TlWCl6", "space_group": "C2/c", "share_of_atoms": 0.485, "formation_energy_eV_per_atom": -1.183, "structure_is_from": "OQMD"}, {"formula": "Tl2Cl3", "space_group": "Pnma", "share_of_atoms": 0.303, "formation_energy_eV_per_atom": -1.147, "structure_is_from": "the Materials Project"}, {"formula": "WCl6", "space_group": "R-3", "share_of_atoms": 0.212, "formation_energy_eV_per_atom": -1.119, "structure_is_from": "the Materials Project"}], "energy_above_that_mixture_meV_per_atom": 93}, "structure": {"cell": {"a": 11.86, "b": 9.603, "c": 6.004, "beta": 99.8}, "sites": [["Tl", "4i", 0.3672, 0, 0.2028], ["W", "2a", 0, 0, 0], ["Cl", "4i", 0.1114, 0, 0.3506], ["Cl", "4i", 0.3917, 0, 0.7139], ["Cl", "8j", 0.1176, 0.1674, 0.8868]], "relaxed_in": "r²SCAN+rVV10", "before_relaxation": {"source": "a calculated one from the Alexandria database", "space_group": "C2/m", "cell": {"a": 12.549, "b": 10.397, "c": 6.182, "beta": 99.68}, "sites": [["Tl", "4i", 0.3735, 0, 0.2033], ["W", "2a", 0, 0, 0], ["Cl", "4i", 0.1115, 0, 0.3367], ["Cl", "4i", 0.3983, 0, 0.7143], ["Cl", "8j", 0.1078, 0.1566, 0.8804]]}}, "notes_on_the_results": {"notes": ["With a gap as narrow as this crystal's, r²SCAN+rVV10 can put the wrong valley lowest, as it does in Ge.", "Through its 6 Cl, Tl shares edges with 2 Tl, and corners with 2 Tl (Tl–Cl–Tl 169°) and 3 W. Through its 6 Cl, W shares corners with 6 Tl.", "The strongest bonds, judged by their lengths, form chains and separate WCl₆ groups, and the shortest contact between those is Tl–Cl at 3.25 Å.", "No lower state came from starting with parallel or opposed spins.", "The band gap is direct, at the zone-boundary point k = (0, 0, 0.5). Here k is in the reciprocal axes of the conventional cell.", "In r²SCAN+rVV10, a gap as narrow as this crystal's is often half the real one, or less."]}, "run_times": {"relaxation_and_ground_state": ["The learned potential PET-MAD, first guess at the structure, which DFT may not use (11 atoms): 16 s on 4 vCPUs (Intel Xeon).", "Our DFT code, r²SCAN+rVV10 single point, 4 runs (11 atoms): from 14 s (60 k-points, light settings) to 32 s (90 k-points) on 4 vCPUs (Intel Xeon), summing to 84 s.", "Our DFT code, r²SCAN+rVV10 single point, 8 runs: from 6 s (11 atoms, 60 k-points, spin-polarised, light settings) to 22 s (22 atoms, 32 k-points, spin-polarised, light settings) on 16 vCPUs, summing to 1.9 min.", "Our DFT code, r²SCAN+rVV10 relaxation, 3 runs (11 atoms): from 17 s (60 k-points, 8 steps) to 25 s (288 k-points, 2 steps) on 16 vCPUs (Intel Xeon), summing to 66 s.", "Our DFT code, r²SCAN+rVV10 single point with band energies, 3 runs (11 atoms, 147 k-points): from 9 s (bands at 220 k-points) to 16 s (bands at 48 k-points) on 16 vCPUs, summing to 34 s.", "Our DFT code, r²SCAN+rVV10+SOC single point with band energies, 2 runs (11 atoms, 90 k-points): 15 s (bands at 8 k-points) and 33 s (with a search for the band edges over many further k-points) on 16 vCPUs (Intel Xeon).", "Together these used 76 vCPU-minutes."]}}